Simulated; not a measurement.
{"formula": "GeSi3O8", "space_group": "P3_221", "property": "point defect", "of": {"defect": "O vacancy", "site": ["O", "6c", 0.2095, 0.6407, 0.7957]}, "method": {"name": "HSE06 supercell at one k-point, with the atoms held where r²SCAN left them after a search in PBEsol, and corrected for its size", "program": "VASP 6.6.1, with our DFT code for the band gap and the permittivities, and pydefect 0.10.1 for the correction", "known_error": "Seven anion vacancies' levels were 0.5 eV from measured ones on average."}, "notes": ["Only the nearest neighbours are listed, so longer bonds may be left out.", "The remaining notes are on the crystal's structure and ground state.", "The gap in r²SCAN is typically 20 to 30% too narrow, by our tests."], "caution": "Some of these results are doubtful; see the notes after them.", "values": {"host_band_gap_eV": 6.97, "stable_charges": [2, 0], "further_charges_may_be_stable": true, "transition_levels": [{"charges": "+2/0", "above_valence_band_eV": 2.87, "below_conduction_band_eV": 4.1}]}, "structure": {"cell": {"a": 9.877, "c": 5.465}, "sites": [["Ge", "3a", 0.2359, 0, "2/3"], ["Si", "3a", 0.7296, 0, "2/3"], ["Si", "6c", 0.232, 0.5026, 0.6811], ["O", "6c", 0.0582, 0.8527, 0.5585], ["O", "6c", 0.0658, 0.3701, 0.5717], ["O", "6c", 0.1408, 0.7072, 0.2306], ["O", "6c", 0.2095, 0.6407, 0.7957]], "relaxed_in": "r²SCAN", "starting_structure": "an ordered model of a disordered alloy, made by putting other elements into a structure from the Materials Project or the Crystallography Open Database and relaxing it with the learned potential PET-OMat"}, "ground_state": {"method": "r²SCAN", "program": "our DFT code", "energy_above_hull_meV_per_atom": 22, "magnetic_order": "none"}, "notes_on_the_results": {"notes": ["Charges from +2 to 0 were calculated, in a supercell of 72 atoms whose images lie 9.9 Å apart. There, at one mean-value k-point, away from Γ, VASP relaxed ten defect structures with PBEsol, and then, with r²SCAN, the best at each charge that the defect held. A relaxation stops, often at its first step in the second functional, once it is predicted to gain under 4 meV more in the first or 8 meV in the second, and that gain is counted. One that runs out of steps may have up to 50 meV left. The size correction (after Kumagai and Oba) uses a static permittivity of 4.7 to 5.0 by axis. Of three sites it is on the one that is lowest at a charge of +2, by 0.12 and 0.66 eV in PBEsol. Its other charges were started only there, and on another site its levels may differ. Of the four sites that O has, only three were calculated.", "VASP then ran HSE06 on three of the defect's structures and on the perfect cell, with the atoms held. Those are the states that were stable in r²SCAN or might become so, and the hybrid hasn't tested any other charge. The valence-band top is the perfect cell's highest level, moved by r²SCAN's step from its k-point to the true top, and the gap of 7.0 eV is HSE06's by our DFT code.", "As the Fermi level rises through the gap, the defect's charge seems to go from +2 to 0. (+2/0) lies 2.87 eV above the valence-band top and 4.10 eV below the conduction-band bottom. It takes more than one electron at once (negative U), and there the charge +1 lies 1.03 eV higher. No negative state was found to be stable in the gap.", "Counting from the valence-band top, the study from r²SCAN's energies, in the same gap, has (+2/0) at 2.88 eV.", "At a charge of +2, one Si atom nearby moves 1.4 Å away from the site, and then has 4 O at 1.59 to 1.80 Å, while one other Si atom moves 1.1 Å away from the site. At a charge of 0, its 2 nearest Si (at first 1.62 Å away) move about 0.3 Å inwards.", "No run was made at a negative charge, since the search stops where PBEsol shows no level of the defect's own for more electrons, so such a state isn't ruled out.", "The study in r²SCAN has these doubts, which the hybrid hasn't tested. A separate search, for the crystal's neutral vacancies, which our DFT code relaxed from a learned potential's guesses, found this defect lower, with a formation energy at the valence-band top of 1.54 eV at a charge of 0, though perhaps on another site. So a stable charge or a level may be missing or wrong here.", "HSE06 often makes so wide a gap too narrow, by a few tenths of an eV or, in the widest, by over 2 eV, so levels may lie further from one edge or both than is given, and one just inside the true gap may be missed."]}, "run_times": {"this_property": ["Our DFT code, r²SCAN single point (36 atoms, 36 k-points): 25 s on 4 vCPUs (AMD EPYC).", "Our DFT code, HSE06 single point with band energies (36 atoms, 16 k-points, bands at 1 k-point): 73 s on 16 vCPUs (AMD EPYC).", "Our DFT code, r²SCAN single point with band energies (36 atoms, 45 k-points, bands at 4 k-points): 38 s on 4 vCPUs (AMD EPYC).", "Our DFT code, r²SCAN DFPT Γ-point phonons, permittivity and Born charges with their ground state (36 atoms, 36 k-points, 36-point k-mesh for the density and further k-points of its own for the field's response): 1.9 min on 16 vCPUs (AMD EPYC).", "pydefect, finite-size charge corrections, 10 runs: 2 s each on 4 vCPUs, summing to 20 s.", "Its runs, timed or not, include those on the perfect crystal, and the semilocal search for the defect's structures."]}}